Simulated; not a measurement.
{"formula": "Zr5Al2Sb", "space_group": "I4/mcm", "property": "plasma frequency and Fermi velocity", "method": {"name": "r²SCAN", "program": "The DFT code and BoltzTraP2 26.3.1", "known_error": "In our tests on 28 metals, its plasma frequencies missed the measured ones by 13% in the median and were mostly too high, most of all in the magnets Fe and FeSn, at 1.7 and 2.6 times the measured."}, "notes": ["BoltzTraP2 interpolated the bands from 1183 irreducible k-points. The sums over the Fermi surface are at 300 K, without spin–orbit coupling. The plasma frequency is Drude's, unscreened. All electrons are taken to have one mean free path λ, which isn't calculated. Correlations that make electrons heavier are left out."], "values": {"plasma_frequency_eV": 2.35, "rms_fermi_velocity_1e5_m_per_s": 2.13, "resistivity_times_mean_free_path_1e-16_ohm_m2": 20.5, "lowest_plasma_frequency_eV": 2.06, "highest_plasma_frequency_eV": 2.48, "resistivity_times_mean_free_path_along_best_axis_1e-16_ohm_m2": 18.7, "resistivity_times_mean_free_path_along_worst_axis_1e-16_ohm_m2": 25.6}, "structure": {"cell": {"a": 7.342, "c": 12.586}, "sites": [["Zr", "4c", 0, 0, 0], ["Zr", "16l", 0.1604, 0.6604, 0.1514], ["Al", "8h", 0.3684, 0.8684, 0], ["Sb", "4a", 0, 0, 0.25]], "relaxed_in": "r²SCAN", "starting_structure": "a calculated one from the Alexandria database"}, "ground_state": {"method": "r²SCAN", "program": "dft", "energy_above_hull_meV_per_atom": 43, "magnetic_order": "none"}, "notes_on_the_results": {"notes": ["The plasma frequency is 2.48 eV in the ab plane and 2.06 along c, with a root mean square of 2.35. On their own k-mesh, these sums have 0.98 states per eV and atom at the Fermi level.", "The resistivity times λ is 18.7 × 10⁻¹⁶ Ω m² in the ab plane and 25.6 along c, with a harmonic mean of 20.5."]}, "run_times": {"this_property": ["r²SCAN single point with band energies, 9 runs (16 atoms, 128 k-points): from 9 s (bands at 30 k-points) to 74 s (bands at 1,183 k-points) on 16 vCPUs (AMD EPYC), summing to 5.3 min.", "BoltzTraP2, band interpolation and Boltzmann transport, 5 runs (16 atoms): from 4 s (11 bands, 30 irreducible k-points) to 21 s (12 bands, 1,183 irreducible k-points) on 4 vCPUs (AMD EPYC), summing to 40 s.", "Together these used 87 vCPU-minutes."]}}